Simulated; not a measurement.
{"material": "amorphous Ta₆₈Ga₁₇Ge₁₅ oxide", "family": "optical oxide films and glasses", "design": {"base": "Ta", "second": "Ge", "second_percent": 15, "third": "Ga", "third_percent": 17, "fourth": null, "fourth_percent": 0}, "nominal_atomic_percent": {"Ga": 5.22, "Ge": 4.61, "O": 69.28, "Ta": 20.89}, "method": "One cell of this glass, which learned potentials quenched from the melt and DFT then relaxed. One cell's values scatter about the glass's. Springs kept the hot anions from pairing. So fast a quench leaves more disorder than a real glass has, and the composition may really crystallise or unmix. VASP then calculated the cells in r²SCAN+rVV10 at one k-point, without spin. A cell counts as relaxed if no force is over 0.15 eV/Å. A learned potential proposes how the ions follow a strain or a field, and directions in which it slides are pinned. That can leave one cell's modulus a fifth too high. The moduli are Voigt's averages, an upper bound. Neighbours are counted within 1.32 times the cation's usual distance to its three nearest anions, and their means are over the cations. The mean bond length averages each kind of bond's median. The formation energy is from the elements' crystals and molecules, whose runs had their own cutoff and k-meshes, with no correction. The electrons' responses are plain r²SCAN's. The spectrum is of independent electrons on a finer mesh, with the empty bands raised by HSE06's shift. Tauc's line is fitted where α is 30,000 to 200,000 per cm, and no gap is given where it ends well below the cells' lowest transitions. The index is at 633 nm, from ε∞ in a finite field, with that spectrum's dispersion.", "check_against_measurements": {"summary": "Against measurements on dense films and bulk glasses of oxides and oxynitrides, this method's mean error, and its root-mean-square error in a change, were: density 1% low and 5% (45 cases); Young's modulus 18% low and 21% (29 cases); index 1% high and 3% (34 cases); dielectric constant κ 3% low and 37% (76 cases); Tauc gap 13% low and 23% (31 cases, and 1 with no value). Over amorphous materials of all sorts, they were 1% high and 2% for 50 bond lengths, and 1% high and 13% for 53 coordination numbers. No formation energy or thermal conductivity was compared.", "properties": {"density": {"bar": "met", "least_change_taken_as_resolved": "12%"}, "Young's modulus": {"bar": "missed, with an error in a change of 21% (23% among films), against a bar of 11% and 64% for predicting no change", "least_change_taken_as_resolved": "26%"}, "refractive index": {"bar": "missed, with an error in a change of 4.1% among films, against a bar of 3.5% and 19% for predicting no change", "least_change_taken_as_resolved": "7%"}, "dielectric constant κ": {"bar": "missed, with an error in a change of 37% (45% among films), against a bar of 15% and 90% for predicting no change", "least_change_taken_as_resolved": "57%"}, "Tauc gap": {"bar": "missed, with an error in a change of 23%, against a bar of 9% and 39% for predicting no change", "least_change_taken_as_resolved": "26%"}, "mean bond length": {"bar": "missed, with an error in a change of 2.7% among films, against a bar of 2% and 22% for predicting no change", "least_change_taken_as_resolved": "4%"}, "mean coordination number": {"bar": "missed, with an error in a change of 13% (15% among films), against a bar of 10% and 69% for predicting no change", "least_change_taken_as_resolved": "17%"}}}, "atoms_in_the_cell": {"Ga": 6, "Ge": 4, "O": 67, "Ta": 20}, "density_g_per_cm3": 7.137, "youngs_modulus_gpa": 110.361, "mean_coordination": 5.433, "mean_bond_length_angstrom": 1.952, "formation_energy_ev_per_atom": -2.717, "static_dielectric_constant": 14.64, "refractive_index": 2.055, "tauc_gap_ev": 4.795, "bulk_modulus_gpa": 90.071, "shear_modulus_gpa": 42.584, "electronic_dielectric_constant": 4.072, "hse06_gap_between_levels_at_gamma_ev": 4.847, "failures": [], "structure_from_the_learned_potential": {"cubic_cell_side_angstrom": 10.805, "positions_angstrom": {"Ga": [[4.306, 10.49, 5.217], [1.205, 2.325, 1.572], [1.36, 7.473, 7.921], [10.606, 4.201, 3.617], [0.723, 4.549, 6.312], [8.423, 0.314, 9.02]], "Ge": [[2.298, 8.16, 2.275], [0.999, 5.461, 0.79], [4.092, 1.705, 10.689], [7.007, 5.233, 5.802]], "O": [[4.336, 0.461, 9.495], [1.873, 8.221, 3.965], [7.261, 1.715, 8.517], [9.994, 9.012, 1.313], [7.551, 9.399, 4.602], [5.332, 6.938, 10.649], [1.77, 10.532, 9.199], [4.018, 7.896, 2.394], [0.871, 4.179, 2.032], [6.769, 4.544, 7.335], [7.502, 9.696, 8.054], [0.912, 8.02, 9.609], [8.883, 7.065, 3.506], [2.327, 5.107, 10.492], [2.271, 1.863, 0.112], [4.945, 8.769, 5.033], [4.975, 2.78, 7.471], [10.338, 5.546, 10.699], [8.117, 4.115, 9.435], [6.523, 4.204, 4.528], [1.367, 1.757, 7.216], [7.215, 8.561, 2.041], [7.604, 3.025, 1.076], [8.719, 5.536, 5.754], [5.137, 3.619, 2.411], [2.166, 9.148, 7.047], [1.281, 6.84, 1.754], [0.071, 0.603, 10.608], [2.494, 2.152, 2.808], [2.545, 10.571, 4.688], [0.05, 0.118, 5.667], [8.166, 0.51, 0.071], [0.252, 3.004, 5.009], [6.269, 6.854, 5.524], [3.754, 0.432, 6.882], [0.944, 5.497, 8.108], [2.761, 2.852, 8.816], [6.061, 6.128, 2.781], [0.167, 3.215, 9.786], [4.661, 5.194, 8.831], [3.665, 8.533, 9.635], [9.415, 6.451, 8.355], [2.519, 4.182, 6.686], [5.313, 0.59, 3.911], [7.263, 2.01, 3.198], [6.228, 10.736, 6.099], [5.201, 2.973, 10.224], [0.269, 5.612, 4.826], [3.086, 6.695, 7.919], [9.981, 1.145, 8.21], [1.821, 9.453, 1.191], [10.132, 3.686, 7.296], [10.26, 8.893, 4.324], [10.277, 1.956, 1.967], [0.375, 7.721, 6.358], [7.925, 7.624, 10.455], [3.658, 5.966, 4.579], [4.905, 8.844, 7.549], [9.6, 9.453, 9.336], [8.562, 0.024, 2.991], [3.875, 2.453, 4.974], [8.872, 4.24, 3.211], [6.63, 7.319, 8.136], [8.493, 1.476, 5.646], [8.505, 8.053, 6.51], [7.651, 5.419, 1.132], [4.588, 1.095, 1.426]], "Ta": [[3.362, 2.372, 6.73], [4.315, 2.111, 3.046], [3.469, 9.987, 8.42], [6.403, 3.286, 8.736], [8.502, 1.503, 1.585], [6.747, 7.003, 1.057], [2.8, 4.793, 8.681], [4.802, 7.206, 8.822], [8.938, 8.895, 2.851], [8.446, 8.019, 8.724], [0.988, 1.639, 9.198], [1.231, 9.414, 5.321], [0.434, 9.519, 10.636], [7.26, 0.539, 4.516], [10.267, 1.752, 6.329], [9.813, 4.686, 9.05], [4.831, 7.078, 3.979], [7.099, 4.192, 2.621], [6.624, 8.809, 6.38], [9.69, 7.066, 5.249]]}}, "structure_relaxed_by_dft": {"cubic_cell_side_angstrom": 10.791, "positions_angstrom": {"Ga": [[4.281, 10.478, 5.206], [1.2, 2.29, 1.574], [1.351, 7.453, 7.914], [10.593, 4.138, 3.581], [0.722, 4.531, 6.287], [8.4, 0.306, 9.017]], "Ge": [[2.321, 8.162, 2.26], [1.017, 5.465, 0.781], [4.098, 1.705, 10.685], [6.991, 5.213, 5.778]], "O": [[4.325, 0.457, 9.491], [1.934, 8.233, 3.965], [7.235, 1.705, 8.516], [9.981, 9.01, 1.316], [7.548, 9.386, 4.602], [5.321, 6.891, 10.633], [1.744, 10.531, 9.192], [4.047, 7.882, 2.36], [0.9, 4.169, 2.011], [6.737, 4.532, 7.313], [7.486, 9.681, 8.03], [0.911, 8.012, 9.609], [8.817, 7.065, 3.514], [2.342, 5.102, 10.467], [2.282, 1.866, 0.109], [4.926, 8.759, 5.026], [4.933, 2.78, 7.486], [10.323, 5.563, 10.695], [8.102, 4.128, 9.406], [6.495, 4.176, 4.509], [1.36, 1.747, 7.201], [7.189, 8.581, 2.043], [7.631, 3.035, 1.043], [8.708, 5.506, 5.758], [5.129, 3.638, 2.346], [2.161, 9.132, 7.052], [1.286, 6.848, 1.755], [0.079, 0.637, 10.662], [2.524, 2.147, 2.793], [2.505, 10.612, 4.722], [0.002, 0.081, 5.695], [8.132, 0.493, 0.082], [0.262, 2.977, 5.006], [6.256, 6.847, 5.52], [3.768, 0.42, 6.891], [0.951, 5.486, 8.103], [2.741, 2.825, 8.801], [6.072, 6.123, 2.794], [0.158, 3.218, 9.812], [4.671, 5.18, 8.794], [3.663, 8.514, 9.637], [9.424, 6.45, 8.332], [2.525, 4.178, 6.669], [5.301, 0.567, 3.894], [7.203, 1.999, 3.137], [6.216, 10.724, 6.082], [5.194, 2.99, 10.226], [0.264, 5.585, 4.79], [3.088, 6.686, 7.916], [9.965, 1.163, 8.221], [1.837, 9.467, 1.192], [10.127, 3.669, 7.297], [10.275, 8.852, 4.291], [10.264, 1.996, 2.073], [0.383, 7.704, 6.334], [7.909, 7.629, 10.445], [3.641, 5.938, 4.559], [4.896, 8.824, 7.544], [9.59, 9.471, 9.325], [8.557, 0.047, 3.011], [3.904, 2.442, 4.963], [8.846, 4.239, 3.218], [6.64, 7.303, 8.123], [8.466, 1.508, 5.633], [8.502, 8.037, 6.5], [7.64, 5.431, 1.118], [4.625, 1.074, 1.423]], "Ta": [[3.34, 2.347, 6.707], [4.346, 2.121, 3.031], [3.457, 9.963, 8.418], [6.388, 3.287, 8.732], [8.504, 1.506, 1.578], [6.719, 7.012, 1.067], [2.808, 4.771, 8.651], [4.804, 7.19, 8.811], [8.912, 8.9, 2.851], [8.441, 8.01, 8.713], [0.993, 1.651, 9.198], [1.216, 9.396, 5.32], [0.435, 9.526, 10.628], [7.24, 0.549, 4.507], [10.24, 1.745, 6.332], [9.812, 4.687, 9.044], [4.814, 7.067, 3.979], [7.084, 4.201, 2.592], [6.621, 8.795, 6.366], [9.675, 7.032, 5.228]]}}, "run_times": ["melt and quench on the learned potential PET-MAD-S 1.6 (with VASP's single points, to correct its pressure), 6 runs (97 to 101 atoms): 4,958 to 9,546 s each on 4 vCPUs (AMD EPYC, Intel Xeon).", "r²SCAN+rVV10 relaxation in VASP, 6 runs (97 to 101 atoms): 703 to 3,094 s each on 16 vCPUs (AMD EPYC, Intel Xeon).", "r²SCAN response to a field in VASP, 4 runs (97 to 101 atoms): 1,637 to 3,015 s each on 16 vCPUs (AMD EPYC, Intel Xeon).", "r²SCAN+rVV10 force constants in VASP, 4 runs (97 to 101 atoms): 938 to 1,750 s each on 16 vCPUs (AMD EPYC).", "r²SCAN+rVV10 elastic constants in VASP, 6 runs (97 to 101 atoms): 1,630 to 2,678 s each on 16 vCPUs (AMD EPYC, Intel Xeon).", "HSE06 levels in VASP, 4 runs (97 to 101 atoms): 162 to 430 s each on 16 vCPUs (AMD EPYC, Intel Xeon).", "r²SCAN optical spectrum in VASP, 4 runs (97 to 101 atoms): 822 to 1,016 s each on 16 vCPUs (AMD EPYC, Intel Xeon)."]}